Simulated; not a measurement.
{"formula": "La2Zn7Al", "space_group": "P-4m2", "property": "electric field gradients and quadrupole couplings", "method": {"name": "r²SCAN", "program": "dft", "known_error": "In our tests on 74 crystals, 83 quadrupole couplings of various elements lay typically 10% from the measured ones, and within 25% four times in five, though small ones can be far off."}, "notes": ["The gradients are for atoms at rest. Vzz is the tensor's principal value of largest size. A coupling is the size of eQVzz/h, for the isotope's tabulated quadrupole moment Q (Stone, IAEA, INDC(NDS)-0833, 2021). A site's number counts its element's sites in the structure's order."], "caution": "Some of these results are doubtful; see the notes after them.", "values": {"sites": {"La": {"Vzz_1e21_V_per_m2": 6.43, "asymmetry": 0.11, "isotope": "139La", "quadrupole_coupling_size_MHz": 32.0, "highest_NQR_line_MHz": 6.86}, "Zn1": {"Vzz_1e21_V_per_m2": -2.51, "asymmetry": 0.0, "isotope": "67Zn", "quadrupole_coupling_size_MHz": 7.41, "highest_NQR_line_MHz": 2.22}, "Zn2": {"Vzz_1e21_V_per_m2": -2.05, "asymmetry": 0.0, "isotope": "67Zn", "quadrupole_coupling_size_MHz": 6.05, "highest_NQR_line_MHz": 1.82}, "Zn3": {"Vzz_1e21_V_per_m2": -2.33, "asymmetry": 0.0, "isotope": "67Zn", "quadrupole_coupling_size_MHz": 6.88, "highest_NQR_line_MHz": 2.06}, "Zn4": {"Vzz_1e21_V_per_m2": -1.25, "asymmetry": 0.6, "isotope": "67Zn", "quadrupole_coupling_size_MHz": 3.67, "highest_NQR_line_MHz": 1.04}, "Zn5": {"Vzz_1e21_V_per_m2": 0.87, "asymmetry": 0.04, "isotope": "67Zn", "quadrupole_coupling_size_MHz": 2.58, "highest_NQR_line_MHz": 0.772}, "Al": {"Vzz_1e21_V_per_m2": -1.81, "asymmetry": 0.0, "Vzz_axis": "along c", "isotope": "27Al", "quadrupole_coupling_size_MHz": 6.41, "highest_NQR_line_MHz": 1.92}}}, "structure": {"cell": {"a": 4.309, "c": 10.492}, "sites": [["La", "2g", 0, 0.5, 0.2462], ["Zn", "1a", 0, 0, 0], ["Zn", "1b", 0.5, 0.5, 0], ["Zn", "1c", 0.5, 0.5, 0.5], ["Zn", "2g", 0, 0.5, 0.6342], ["Zn", "2g", 0, 0.5, 0.8717], ["Al", "1d", 0, 0, 0.5]], "relaxed_in": "r²SCAN", "starting_structure": "a calculated one from the Alexandria database"}, "ground_state": {"method": "r²SCAN", "program": "dft", "energy_above_hull_meV_per_atom": 5, "magnetic_order": "none"}, "notes_on_the_results": {"notes": ["By Löwdin's projections, Al's p orbital along the axis of Vzz holds 1.07 electrons, and the two across it 1.05 each on average. These counts move charge from anions to cations, so they compare only between sites with like neighbours, and to about 0.03 electron. In our tests an imbalance of under 0.2 electron followed the gradient poorly.", "At La, Zn1, Zn2, Zn3, Zn4 and Zn5, a coarser mesh of k-points may change the gradient by up to a quarter, or by 0.04 × 10²¹ V/m² where it is small."]}, "run_times": {"this_property": ["r²SCAN single point with electric field gradients (10 atoms, 2,000 k-points): 27 s on 16 vCPUs (AMD EPYC).", "r²SCAN single point with electric field gradients (10 atoms, 968 k-points): 37 s on 4 vCPUs (AMD EPYC).", "r²SCAN single point (10 atoms, 432 k-points): 36 s on 4 vCPUs (AMD EPYC).", "Together these used 12 vCPU-minutes."]}}